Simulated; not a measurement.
{"formula": "BaS2O7", "space_group": "P-1", "property": "band gap", "method": {"name": "HSE06, without phonons or spin–orbit coupling, but for the values that name the coupling", "program": "dft"}, "caution": "The crystal's structure or ground state is in some doubt; see the notes after the results.", "structure": {"cell": {"a": 5.203, "b": 8.054, "c": 10.243, "alpha": 99.61, "beta": 103.27, "gamma": 109.13}, "sites": [["Ba", "1a", 0, 0, 0], ["Ba", "1h", 0.5, 0.5, 0.5], ["S", "2i", -0.0052, 0.6928, 0.2774], ["S", "2i", 0.1706, 0.6927, 0.78], ["O", "2i", 0.0023, 0.8016, 0.1785], ["O", "2i", 0.1915, 0.2948, 0.6405], ["O", "2i", -0.1071, 0.7045, 0.774], ["O", "2i", 0.1731, 0.5176, 0.8347], ["O", "2i", 0.268, 0.6965, 0.3518], ["O", "2i", 0.2124, 0.6653, 0.6444], ["O", "2i", 0.3996, 0.8409, 0.8898]], "relaxed_in": "r²SCAN", "starting_structure": "a guess, made by putting other elements into another crystal's structure, and relaxing or resizing it with learned potentials"}, "values": {"band_gap_eV": 7.02, "gap_type": "direct", "valence_top_at": "Γ", "conduction_bottom_at": "Γ", "least_direct_gap_eV": 7.02, "band_gap_with_spin_orbit_eV": 7.02}, "ground_state": {"method": "r²SCAN", "program": "dft", "energy_above_hull_meV_per_atom": 14, "band_gap_eV": 5.95, "magnetic_order": "none"}, "notes_on_the_results": {"notes": ["Spin–orbit coupling doesn't change the gap in r²SCAN on this structure, and so is taken not to change HSE06's.", "The remaining notes are on the crystal's structure and ground state.", "The crystal's relaxation moved far from the starting structure."], "on_the_method": {"known_error": "In our tests on 19 crystals other than halides to which it gave over 6 eV, HSE06 missed the measured gap, mostly an edge of absorption, by 0.65 eV on average, and was usually too narrow."}}, "run_times": {"this_property": ["HSE06 single point with band energies (20 atoms, 18 k-points, bands at 3 k-points): 2.0 min on 16 vCPUs (AMD EPYC).", "r²SCAN+SOC single point with band energies (20 atoms, 30 k-points, with a search for the band edges): 11 min on 16 vCPUs (AMD EPYC).", "Together these used 3.4 vCPU-hours.", "Of these, the runs added for a study of the band edges with spin–orbit coupling used 2.9 vCPU-hours."]}}